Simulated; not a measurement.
{"formula": "NaLaOsO6", "space_group": "P312", "property": "spin–orbit splittings at the band edges", "method": {"name": "r²SCAN with spin–orbit coupling", "program": "dft", "known_error": "In our tests on 11 semiconductors with no atom heavier than tellurium, r²SCAN's split-off energies were typically 5% under the measured ones (in Carrier and Wei, arXiv:cond-mat/0403409), while its gaps are usually too narrow, and its spin splittings have had only one test against measurement (Sakano et al., arXiv:1205.3005)."}, "notes": ["The bands, and so the gap, were made self-consistent with spin–orbit coupling, with no atom moved.", "Coordinates of k are in the reciprocal axes of the conventional cell.", "The remaining notes are on the crystal's structure and ground state.", "The gap in r²SCAN is typically 20 to 30% too narrow, by our tests."], "values": {"r²SCAN_gap_without_the_coupling_eV": 1.33, "r²SCAN_gap_with_the_coupling_eV": 1.28, "valence_top_at": "near k = (0.25, 0, 0)", "conduction_bottom_at": "Γ", "valence_spin_splitting_meV": 14, "conduction_spin_splitting_meV": 0, "conduction_spin_splitting_coefficient_α_eV_Å": 0.08}, "structure": {"cell": {"a": 5.463, "c": 4.965}, "sites": [["Na", "1a", 0, 0, 0], ["La", "1d", "1/3", "2/3", 0.5], ["Os", "1e", "2/3", "1/3", 0], ["O", "6l", 0.3942, 0.0537, 0.7858]], "relaxed_in": "r²SCAN", "starting_structure": "a calculated one from the Alexandria database"}, "ground_state": {"method": "r²SCAN", "program": "dft", "energy_above_hull_meV_per_atom": 62, "magnetic_order": "none"}, "notes_on_the_results": {"notes": ["Without the coupling, neither edge is a threefold level that lies clear of the other bands, so no split-off energy is given.", "Spins at the valence edge: the band's two branches lie 14 meV apart. The edge is a valley away from the k-points at which time reversal makes them meet, so it has no linear coefficient.", "Spins at the conduction edge: the band's two branches lie within 1 meV of each other. Near Γ they part by 2αk, with a linear coefficient α of 0.08 eV Å along [0 0 1] and under 0.05 across it. The spins point towards the point or away from it, in a radial pattern, one way where k lies along [0 0 1] and the other way where it lies across that. Their component along any one axis makes up at most 63% of their squared length, with each direction of k weighted by its splitting squared. Rashba's pattern makes up 0% of the spins' squared length, with the same weights."]}, "run_times": {"this_property": ["r²SCAN+SOC single point with band energies (9 atoms, 81 k-points, with a search for the band edges over many further k-points): 20 s on 16 vCPUs (Intel Xeon)."]}}